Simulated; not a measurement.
{"formula": "CsTlBr4", "space_group": "P2_12_12_1", "property": "phonon spectrum", "method": {"name": "harmonic phonons by finite displacements in r²SCAN+rVV10", "program": "The DFT code for the forces and phonopy 4.13 for the interpolation, with our own scripts for the force constants and sums", "known_error": "In our tests of r²SCAN on insulators without moments, the highest optical frequency at Γ, without any longitudinal shift, was typically 1.3% from the measured one (91 crystals) and the entropy at 298 K 1.2% (62), with nine in ten within about 6 and 4%, but one soft polar mode was 30% too low."}, "notes": ["The force constants are from frozen waves at 8 distinct wavevectors, on a superlattice that is at least 13 Å across.", "The LO–TO splitting is from Born charges and ε∞ found by perturbation theory with r²SCAN.", "The optical frequencies at Γ are without the shift of the longitudinal modes.", "The sums over the modes are given whether or not the crystal survives to each temperature, and leave out anharmonicity and thermal expansion.", "An instability between the calculated wavevectors could be missed, as could a weak one to a uniform strain.", "The Debye temperature is that of a Debye spectrum with the same mean frequency, and can lie far from the usual one, which rests on the sound waves.", "The dispersion's lines are in the reciprocal axes of the conventional cell, and run from Γ up to the wave that doubles the primitive cell. A point with * is interpolated, which is least sure for the lowest branches, and can make a real mode imaginary. At ζ = 0 the longitudinal modes have their shift for that direction.", "Wavevectors q are in the reciprocal axes of the conventional cell.", "The vibrations are calculated without spin–orbit coupling, which can shift them with such heavy atoms.", "The remaining notes are on the crystal's structure and ground state.", "The gap of a halide in r²SCAN+rVV10 is typically 25 to 35% too narrow, by our tests."], "values": {"has_imaginary_modes": false, "highest_frequency_cm-1": 210, "optical_frequencies_at_gamma_cm-1": [15, 15, 19, 21, 22, 28, 28, 29, 33, 35, 35, 37, 37, 38, 39, 41, 42, 44, 44, 44, 47, 47, 50, 51, 51, 51, 53, 53, 57, 58, 58, 60, 61, 62, 62, 62, 64, 64, 67, 68, 68, 70, 70, 72, 75, 80, 82, 82, 83, 83, 83, 86, 88, 172, 172, 174, 175, 184, 184, 184, 184, 185, 185, 187, 188, 201, 205, 205, 209], "highest_longitudinal_frequency_at_gamma_cm-1": 210, "frequencies_at_zone_boundary_cm-1": {"q = (0, 0, 1/2)": [9, 9, 9, 9, 19, 19, 21, 21, 25, 25, 30, 30, 35, 35, 36, 36, 39, 39, 42, 42, 44, 44, 45, 45, 49, 49, 51, 51, 52, 52, 54, 54, 59, 59, 61, 61, 62, 62, 63, 63, 65, 65, 68, 68, 71, 71, 74, 74, 82, 82, 82, 82, 84, 84, 92, 92, 172, 172, 175, 175, 184, 184, 184, 184, 186, 186, 188, 188, 205, 205, 209, 209], "q = (0, 1/2, 0)": [19, 19, 21, 21, 25, 25, 30, 30, 30, 30, 31, 31, 35, 35, 36, 36, 38, 38, 44, 44, 47, 47, 49, 49, 50, 50, 52, 52, 54, 54, 56, 56, 59, 59, 60, 60, 61, 61, 64, 64, 66, 66, 70, 70, 71, 71, 75, 75, 77, 77, 79, 79, 82, 82, 85, 85, 172, 172, 173, 173, 183, 183, 184, 184, 190, 190, 191, 191, 203, 203, 207, 207], "q = (1/2, 0, 0)": [20, 20, 21, 21, 28, 28, 30, 30, 30, 30, 34, 34, 36, 36, 37, 37, 38, 38, 39, 39, 42, 42, 45, 45, 47, 47, 50, 50, 53, 53, 54, 54, 57, 57, 59, 59, 63, 63, 64, 64, 65, 65, 71, 71, 74, 74, 76, 76, 76, 76, 82, 82, 85, 85, 86, 86, 172, 172, 175, 175, 184, 184, 185, 185, 189, 189, 192, 192, 203, 203, 204, 204], "q = (0, 1/2, 1/2)": [20, 20, 22, 22, 25, 25, 25, 25, 31, 31, 33, 33, 35, 35, 37, 37, 41, 41, 43, 43, 46, 46, 48, 48, 50, 50, 52, 52, 53, 53, 57, 57, 57, 57, 60, 60, 63, 63, 64, 64, 67, 67, 70, 70, 73, 73, 73, 73, 76, 76, 79, 79, 82, 82, 85, 85, 172, 172, 173, 173, 184, 184, 184, 184, 190, 190, 191, 191, 203, 203, 207, 207], "q = (1/2, 0, 1/2)": [21, 21, 22, 22, 28, 28, 28, 28, 30, 30, 34, 34, 36, 36, 36, 36, 39, 39, 41, 41, 42, 42, 44, 44, 49, 49, 49, 49, 53, 53, 54, 54, 57, 57, 59, 59, 63, 63, 64, 64, 65, 65, 72, 72, 73, 73, 76, 76, 77, 77, 82, 82, 84, 84, 87, 87, 172, 172, 175, 175, 184, 184, 185, 185, 190, 190, 191, 191, 203, 203, 204, 204], "q = (1/2, 1/2, 0)": [24, 24, 24, 24, 26, 26, 28, 28, 31, 31, 33, 33, 36, 36, 38, 38, 42, 42, 42, 42, 47, 47, 48, 48, 51, 51, 52, 52, 54, 54, 55, 55, 58, 58, 61, 61, 61, 61, 64, 64, 68, 68, 70, 70, 72, 72, 74, 74, 77, 77, 78, 78, 83, 83, 84, 84, 173, 173, 173, 173, 184, 184, 186, 186, 190, 190, 192, 192, 204, 204, 204, 204], "q = (1/2, 1/2, 1/2)": [24, 24, 24, 24, 28, 28, 28, 28, 31, 31, 31, 31, 38, 38, 38, 38, 42, 42, 42, 42, 47, 47, 47, 47, 52, 52, 52, 52, 54, 54, 54, 54, 60, 60, 60, 60, 62, 62, 62, 62, 69, 69, 69, 69, 73, 73, 73, 73, 77, 77, 77, 77, 83, 83, 83, 83, 173, 173, 173, 173, 185, 185, 185, 185, 191, 191, 191, 191, 204, 204, 204, 204]}, "dispersion_cm-1": {"(ζ, 0, 0)": {"ζ = 0": [0, 0, 0, 15, 15, 19, 21, 22, 28, 29, 29, 33, 35, 36, 37, 37, 38, 39, 41, 42, 43, 44, 44, 47, 47, 50, 51, 51, 51, 53, 53, 57, 58, 59, 60, 61, 62, 62, 63, 64, 64, 67, 68, 70, 70, 72, 74, 80, 81, 82, 82, 83, 83, 83, 88, 89, 172, 172, 175, 175, 184, 184, 184, 185, 185, 186, 187, 197, 201, 205, 205, 209], "ζ = 1/4*": [11, 13, 19, 20, 24, 24, 25, 27, 29, 29, 31, 33, 36, 37, 37, 38, 39, 39, 41, 41, 43, 44, 44, 45, 47, 48, 50, 50, 52, 53, 54, 55, 56, 56, 60, 60, 62, 63, 64, 65, 65, 66, 69, 71, 72, 73, 74, 77, 79, 79, 82, 82, 83, 84, 87, 88, 172, 172, 175, 175, 184, 184, 185, 186, 187, 187, 189, 195, 202, 204, 204, 207], "ζ = 1/2": [20, 20, 21, 21, 28, 28, 30, 30, 30, 30, 34, 34, 36, 36, 37, 37, 38, 38, 39, 39, 42, 42, 45, 45, 47, 47, 50, 50, 53, 53, 54, 54, 57, 57, 59, 59, 63, 63, 64, 64, 65, 65, 71, 71, 74, 74, 76, 76, 76, 76, 82, 82, 85, 85, 86, 86, 172, 172, 175, 175, 184, 184, 185, 185, 189, 189, 192, 192, 203, 203, 204, 204]}, "(0, ζ, 0)": {"ζ = 0": [0, 0, 0, 15, 15, 19, 21, 22, 28, 28, 29, 34, 35, 35, 37, 38, 39, 40, 41, 42, 43, 44, 44, 47, 47, 50, 51, 51, 51, 53, 53, 57, 58, 59, 60, 61, 62, 62, 64, 64, 64, 67, 67, 70, 70, 72, 75, 78, 80, 82, 82, 83, 83, 84, 86, 89, 172, 172, 174, 175, 184, 184, 184, 184, 185, 187, 188, 194, 201, 205, 208, 209], "ζ = 1/4*": [10, 11, 19, 22, 22, 23, 24, 26, 26, 28, 30, 33, 34, 36, 36, 37, 39, 41, 42, 44, 45, 46, 47, 47, 49, 50, 51, 52, 52, 53, 54, 57, 57, 58, 60, 60, 61, 63, 64, 65, 66, 67, 68, 70, 70, 73, 75, 77, 78, 80, 80, 82, 83, 84, 85, 86, 172, 172, 174, 174, 183, 183, 184, 184, 187, 189, 189, 193, 201, 204, 208, 208], "ζ = 1/2": [19, 19, 21, 21, 25, 25, 30, 30, 30, 30, 31, 31, 35, 35, 36, 36, 38, 38, 44, 44, 47, 47, 49, 49, 50, 50, 52, 52, 54, 54, 56, 56, 59, 59, 60, 60, 61, 61, 64, 64, 66, 66, 70, 70, 71, 71, 75, 75, 77, 77, 79, 79, 82, 82, 85, 85, 172, 172, 173, 173, 183, 183, 184, 184, 190, 190, 191, 191, 203, 203, 207, 207]}, "(0, 0, ζ)": {"ζ = 0": [0, 0, 0, 15, 15, 19, 21, 22, 28, 28, 29, 33, 35, 35, 37, 37, 38, 39, 41, 42, 43, 44, 44, 47, 48, 50, 51, 51, 51, 53, 53, 57, 58, 59, 60, 61, 62, 62, 62, 64, 64, 67, 67, 68, 70, 72, 72, 75, 82, 82, 83, 83, 83, 86, 88, 94, 172, 172, 174, 175, 184, 184, 184, 184, 185, 187, 187, 188, 205, 205, 209, 210], "ζ = 1/4*": [5, 5, 10, 13, 13, 20, 22, 23, 26, 27, 29, 32, 35, 35, 36, 37, 38, 39, 41, 43, 43, 45, 46, 47, 48, 50, 51, 51, 52, 52, 53, 55, 58, 59, 60, 60, 61, 62, 62, 63, 64, 67, 68, 68, 71, 71, 73, 75, 82, 82, 83, 83, 83, 85, 90, 94, 172, 172, 174, 175, 184, 184, 184, 184, 185, 186, 187, 188, 205, 205, 209, 210], "ζ = 1/2": [9, 9, 9, 9, 19, 19, 21, 21, 25, 25, 30, 30, 35, 35, 36, 36, 39, 39, 42, 42, 44, 44, 45, 45, 49, 49, 51, 51, 52, 52, 54, 54, 59, 59, 61, 61, 62, 62, 63, 63, 65, 65, 68, 68, 71, 71, 74, 74, 82, 82, 82, 82, 84, 84, 92, 92, 172, 172, 175, 175, 184, 184, 184, 184, 186, 186, 188, 188, 205, 205, 209, 209]}}, "density_of_states": {"bin_width_cm-1": 20, "percent_of_modes": [3, 21, 24, 22, 7, 0, 0, 0, 6, 11, 6]}, "mean_frequency_cm-1": 82, "mean_frequency_by_element_cm-1": {"Cs": 47, "Tl": 83, "Br": 91}, "debye_temperature_of_the_mean_frequency_K": 158, "widest_gap_cm-1": 78, "branch_groups": [{"branches": 56, "range_cm-1": [0, 94], "kinetic_energy_percent": {"Br": 63, "Cs": 21, "Tl": 15}}, {"branches": 4, "range_cm-1": [172, 175], "kinetic_energy_percent": {"Br": 99}}, {"branches": 12, "range_cm-1": [183, 210], "kinetic_energy_percent": {"Br": 71, "Tl": 29}}], "zero_point_energy_meV_per_atom": 15.3, "vibrational_free_energy_meV_per_atom": {"50 K": 12, "100 K": 0, "200 K": -38, "298 K": -89, "600 K": -288, "1000 K": -613}, "vibrational_entropy_J_per_K_mol_atoms": {"50 K": 15.2, "100 K": 28.6, "200 K": 44.5, "298 K": 54.2, "600 K": 71.4, "1000 K": 84.1}, "isochoric_heat_capacity_J_per_K_mol_atoms": {"50 K": 16.7, "100 K": 21.5, "200 K": 23.9, "298 K": 24.5, "600 K": 24.8, "1000 K": 24.9}, "isochoric_specific_heat_at_298_K_J_per_g_K": 0.223, "mean_on_site_force_constant_N_per_m": {"Cs": 19, "Tl": 146, "Br": 55}, "rms_displacement_along_one_axis_at_298_K_Å": {"Cs": 0.203, "Tl": 0.179, "Br": 0.197}, "rms_displacement_along_one_axis_at_0_K_Å": {"Cs": 0.056, "Tl": 0.045, "Br": 0.059}, "rms_displacement_by_axis_at_298_K_Å": {"Cs": {"a": 0.211, "b": 0.21, "c": 0.187}, "Tl": {"a": 0.175, "b": 0.189, "c": 0.172}, "Br": {"a": 0.198, "b": 0.2, "c": 0.192}}}, "structure": {"cell": {"a": 6.71, "b": 7.519, "c": 17.479}, "sites": [["Cs", "4a", 0.0909, 0.0413, 0.3674], ["Tl", "4a", 0.0826, 0.033, 0.6308], ["Br", "4a", 0.042, 0.0371, 0.1575], ["Br", "4a", 0.0815, 0.3022, 0.9574], ["Br", "4a", 0.0808, 0.6046, 0.7382], ["Br", "4a", 0.0891, 0.3263, 0.5507]], "relaxed_in": "r²SCAN+rVV10", "starting_structure": "a calculated one from the Materials Project"}, "ground_state": {"method": "r²SCAN+rVV10", "program": "dft", "energy_above_hull_meV_per_atom": 4, "magnetic_order": "none"}, "notes_on_the_results": {"notes": ["The zone's boundary is listed only where a wave doubles the cell. The softest mode there has 48% of its kinetic energy on Br, 31% on Tl and 22% on Cs, and moves the atoms mostly along a."]}, "run_times": {"this_property": ["r²SCAN+rVV10 single point, 165 runs: from 14 s (24 atoms, 32 k-points) to 46 s (48 atoms, 16 k-points) on 16 vCPUs (AMD EPYC), summing to 83 min.", "r²SCAN DFPT permittivity and Born charges with their ground state (24 atoms, 18 k-points, further k-points of its own for the field's response): 30 s on 16 vCPUs (AMD EPYC).", "phonopy, phonon spectrum and thermal properties from given force constants (24 atoms): 4 s on 4 vCPUs (AMD EPYC).", "phonopy, phonon density of states from given force constants (24 atoms): 3 s on 4 vCPUs (AMD EPYC).", "phonopy, phonon dispersion from given force constants (24 atoms): 2 s on 4 vCPUs (AMD EPYC).", "Together these used 22 vCPU-hours."]}}